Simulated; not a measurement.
{"series": "Loss of an alkene from OtBu in In(OtBu)Z2, in the gas", "what_changes": "the ligand Z, which stays", "about": "These values are gathered from the members' own records, and the series may have further members that aren't given here. A pair of members is compared in the methods that have both. The methods disagree on it if two put it in opposite orders, each by more than any stated margin, and it's otherwise too close to tell if one is within that margin. Signs are counted likewise. A percentage is null where the mean size is within the margin. Agreement between methods doesn't show that they're right.", "quantities": [{"quantity": "the reaction's enthalpy at 298 K, in kJ/mol", "methods_and_checks": ["Single points, in Gaussian bases, on PBE0-D3(BJ) structures, with shared vibrational and spin–orbit terms. CCSD(T) is in a triple-zeta basis, with MP2's correction to quadruple zeta. A member may never have been made. The check that follows covers only the members that are marked as within it. On 16 measured enthalpies of reductive elimination (of H2, CH4, SiH4 or a halogen, mostly from groups 13 and 14), ωB97M-V is off by a mean of 11 kJ/mol (3.7%), and passes the marks that were set beforehand."], "members": [{"member": "InMe2(OtBu) (Z = Me)", "ωB97M-V": 59.6, "PBE0-D3(BJ)": 63.3, "r²SCAN-D4": 61.0, "ωB97M(2)": 61.9, "CCSD(T)": 59.5}, {"member": "InCl2(OtBu) (Z = Cl)", "ωB97M-V": 64.2, "PBE0-D3(BJ)": 68.8, "r²SCAN-D4": 67.3, "ωB97M(2)": 67.7, "CCSD(T)": 64.8}, {"member": "In(OtBu)3 (Z = OtBu, tert-butoxo)", "ωB97M-V": 67.1, "PBE0-D3(BJ)": 70.2, "r²SCAN-D4": 69.5, "ωB97M(2)": 70.0, "CCSD(T)": 66.8}], "agreement": {"margin": 4.0, "all methods": {"on_each_member's_sign": {"agree": 3, "disagree": 0}, "on_each_pair's_order": {"agree": 2, "disagree": 0, "too_close_to_tell": 1}}, "PBE0-D3(BJ) against ωB97M-V": {"on_each_member's_sign": {"agree": 3, "disagree": 0}, "on_each_pair's_order": {"agree": 2, "disagree": 0, "too_close_to_tell": 1}, "mean_difference": 3.8, "mean_absolute_difference_as_percent_of_the_mean_size": 6.0, "mean_absolute_difference_in_changes_between_members_as_percent_of_their_mean_size": 20.0}, "r²SCAN-D4 against ωB97M-V": {"on_each_member's_sign": {"agree": 3, "disagree": 0}, "on_each_pair's_order": {"agree": 2, "disagree": 0, "too_close_to_tell": 1}, "mean_difference": 2.3, "mean_absolute_difference_as_percent_of_the_mean_size": 3.6, "mean_absolute_difference_in_changes_between_members_as_percent_of_their_mean_size": 22.7}, "ωB97M(2) against ωB97M-V": {"on_each_member's_sign": {"agree": 3, "disagree": 0}, "on_each_pair's_order": {"agree": 2, "disagree": 0, "too_close_to_tell": 1}, "mean_difference": 2.9, "mean_absolute_difference_as_percent_of_the_mean_size": 4.6, "mean_absolute_difference_in_changes_between_members_as_percent_of_their_mean_size": 16.0}, "CCSD(T) against ωB97M-V": {"on_each_member's_sign": {"agree": 3, "disagree": 0}, "on_each_pair's_order": {"agree": 2, "disagree": 0, "too_close_to_tell": 1}, "mean_difference": 0.0667, "mean_absolute_difference_as_percent_of_the_mean_size": 0.5, "mean_absolute_difference_in_changes_between_members_as_percent_of_their_mean_size": 12.0}}}, {"quantity": "the saddle point's enthalpy over the separate reactants at 298 K, in kJ/mol", "methods_and_checks": ["Single points, in Gaussian bases, on PBE0-D3(BJ) structures, with shared vibrational and spin–orbit terms. CCSD(T) is in a triple-zeta basis, with MP2's correction to quadruple zeta. A member may never have been made. The check that follows covers only the members that are marked as within it. A check on 9 measured activation energies (of β-hydride elimination from alkyls of B, Al and Ga, and of the decay of SiH4, Si2H6 and GeH4) missed its marks, as only 5 gave a saddle in PBE0. With ωB97M-V added for such saddles, 9 of the same cases give one, and ωB97M-V is off by a mean of 10 kJ/mol (6.3%), and most on Si2H6, whose saddle lies under its products. Its changes between like molecules are 83% off, and too few are clear for a verdict."], "members": [{"member": "InMe2(OtBu) (Z = Me)", "ωB97M-V": 249.2, "PBE0-D3(BJ)": 240.6, "r²SCAN-D4": 231.6, "ωB97M(2)": 250.8, "CCSD(T)": 252.1}, {"member": "InCl2(OtBu) (Z = Cl)", "ωB97M-V": 233.6, "PBE0-D3(BJ)": 222.5, "r²SCAN-D4": 205.0, "ωB97M(2)": 231.2, "CCSD(T)": 236.7}, {"member": "In(OtBu)3 (Z = OtBu, tert-butoxo)", "ωB97M-V": 248.6, "PBE0-D3(BJ)": 237.7, "r²SCAN-D4": 222.4, "ωB97M(2)": 247.2, "CCSD(T)": 250.5}], "agreement": {"margin": 4.0, "all methods": {"on_each_member's_sign": {"agree": 3, "disagree": 0}, "on_each_pair's_order": {"agree": 2, "disagree": 0, "too_close_to_tell": 1}}, "PBE0-D3(BJ) against ωB97M-V": {"on_each_member's_sign": {"agree": 3, "disagree": 0}, "on_each_pair's_order": {"agree": 2, "disagree": 0, "too_close_to_tell": 1}, "mean_difference": -10.2, "mean_absolute_difference_as_percent_of_the_mean_size": 4.2, "mean_absolute_difference_in_changes_between_members_as_percent_of_their_mean_size": 16.0}, "r²SCAN-D4 against ωB97M-V": {"on_each_member's_sign": {"agree": 3, "disagree": 0}, "on_each_pair's_order": {"agree": 2, "disagree": 0, "too_close_to_tell": 1}, "mean_difference": -24.1, "mean_absolute_difference_as_percent_of_the_mean_size": 9.9, "mean_absolute_difference_in_changes_between_members_as_percent_of_their_mean_size": 70.5}, "ωB97M(2) against ωB97M-V": {"on_each_member's_sign": {"agree": 3, "disagree": 0}, "on_each_pair's_order": {"agree": 2, "disagree": 0, "too_close_to_tell": 1}, "mean_difference": -0.733, "mean_absolute_difference_as_percent_of_the_mean_size": 0.7, "mean_absolute_difference_in_changes_between_members_as_percent_of_their_mean_size": 25.6}, "CCSD(T) against ωB97M-V": {"on_each_member's_sign": {"agree": 3, "disagree": 0}, "on_each_pair's_order": {"agree": 2, "disagree": 0, "too_close_to_tell": 1}, "mean_difference": 2.63, "mean_absolute_difference_as_percent_of_the_mean_size": 1.1, "mean_absolute_difference_in_changes_between_members_as_percent_of_their_mean_size": 7.7}}}]}